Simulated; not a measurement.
{"material": "amorphous Hf₀.₈Al₀.₂O₁.₉ on monolayer MoSe₂", "family": "amorphous insulators on monolayer channels", "design": {"channel": "MoSe2", "host": "Hf", "guest": "Al", "share": 0.2, "nitrogen": 0}, "what": "one periodic stack of amorphous Hf₀.₈Al₀.₂O₁.₉ and monolayer MoSe₂, with two interfaces", "formula": "Al8Hf32Mo12H8O80Se24", "method": "A stack is periodic, with one perfect trigonal prismatic sheet of 12 formula units between the two faces of a film of the insulator. The film was melted and quenched alone by the learned potential PET-MAD, with every mass set to 25 u, and four hydrogens on each face, which extra anions balance (two H₂O in an oxide). Restraints kept it within 21 Å, the anions apart, and each hydrogen on an anion near its face. That potential, with D3's dispersion, laid the sheet on the film and set the stack's height. Then r²SCAN+rVV10 relaxed its atoms for up to about eight steps at Γ, and r²SCAN at one other k-point lined up the sheet and the film's middle by the potentials at their atoms. The insulator's edges are medians over 6 cells of the glass alone, which PET-MAD quenched and r²SCAN relaxed. They are from PBE0 with 1/ε∞ of exact exchange, in one snapshot of PET-MAD's zero-point and 300 K vibrations. The sheet is cut from the 2H crystal, as r²SCAN+rVV10 relaxes that. Its edges are the free sheet's in HSE06, each moved as spin–orbit coupling moves r²SCAN's. The code is our DFT code, but for the crystal, the spin–orbit shifts and the glass's ε∞, which are VASP's.", "check_against_measurements": {"summary": "This method failed its check, against 20 barriers for holes by photoemission on MoS₂ and WS₂ of one or more layers. A change of insulator was 1.31 eV off (root mean square), where 0.5 was allowed and predicting no change gives 1.28. The values were 1.0 eV off, and the worst, one each of TiO₂ and ZnO, 2.5 eV. Three changes of channel on silica were 0.95 eV off, against 0.57. Six conduction edges by internal photoemission were from 0.4 eV too low to 1.4 eV too high. These figures are from before hydrogen was tethered to the anions in the melt. The channel's gap, which the barrier for electrons subtracts, is unchecked, as are the density, the permittivity and the bonds.", "properties": {}}, "caveats": ["The barriers rest on the dipoles of the film's faces, which the potential and the assumed amount of hydrogen set, and the standard errors leave that out. The potential feels no long-range field, and nothing keeps a film unpolarised. So a stack's barriers are for the film's middle, between faces whose own can differ by 2 eV. An insulator that is grown on a sheet may meet it quite differently, and its screening of the sheet's gap isn't included.", "A stack has a gap if r²SCAN gives it over 0.3 eV at its one k-point. The others are averaged in, and the mean is unsound if they are the majority.", "By our own rule, a cell is partly crystallised if its cations' strongest Bragg peak is over half a perfect crystal's. Glassy ones have 0.15 to 0.4 of it, and some lie between.", "The hybrid's gaps of these glasses can miss those of real films by about 2 eV either way. Silica's is 9.9 eV against a measured 8.9 (Afanas'ev and Stesmans, 2000).", "The quick quench leaves defects in some films, such as molecules of water, or silicon with under four anions."], "this_stack": {"electron_barrier_ev": 1.977, "hole_barrier_ev": 2.614, "r2scan_gap_at_one_k_point_ev": 1.973}, "mean_of_all_stacks": {"electron_barrier_ev": 1.876, "hole_barrier_ev": 2.715, "percent_with_a_gap": 100.0}, "partly_crystallised": false, "strongest_bragg_peak_of_the_cations": 0.273, "closest_pair_across_without_hydrogen": {"atoms": "Se–O", "angstrom": 2.95}, "hydrogens_on_no_anion": 0, "oxygens_with_two_or_more_hydrogens": 1, "quench_ps": 13.8, "structure_from_learned_potential": {"lattice_angstrom": [[11.46, 0.0, 0.0], [-5.73, 9.924, 0.0], [0.0, 0.0, 22.15]], "sites_fractional": [["Mo", 0.1827, 0.65, 0.0736], ["Se", 0.8453, 0.3156, 0.9975], ["Se", 0.8469, 0.3157, 0.1463], ["Mo", 0.3475, 0.9833, 0.0736], ["Se", 0.0152, 0.6504, 0.9997], ["Se", 0.0135, 0.6474, 0.1484], ["Mo", 0.1815, 0.15, 0.072], ["Se", 0.8485, 0.8162, 0.9997], ["Se", 0.8465, 0.8159, 0.1493], ["Mo", 0.3487, 0.483, 0.0716], ["Se", 0.0122, 0.1476, 0.9976], ["Se", 0.0174, 0.1519, 0.146], ["Mo", 0.5121, 0.8136, 0.0736], ["Se", 0.1812, 0.4843, 0.9974], ["Se", 0.1828, 0.4819, 0.1459], ["Mo", 0.5126, 0.3148, 0.0727], ["Se", 0.1798, 0.9811, 0.9986], ["Se", 0.1807, 0.9848, 0.148], ["Mo", 0.6801, 0.6493, 0.0735], ["Se", 0.3478, 0.3157, 0.997], ["Se", 0.3468, 0.3166, 0.1469], ["Mo", 0.8483, 0.9824, 0.0741], ["Se", 0.5155, 0.6504, 0.9974], ["Se", 0.5129, 0.6476, 0.1482], ["Mo", 0.6788, 0.1492, 0.0731], ["Se", 0.3472, 0.8164, 0.9985], ["Se", 0.3489, 0.8175, 0.1478], ["Mo", 0.8459, 0.4817, 0.0731], ["Se", 0.5127, 0.1477, 0.998], ["Se", 0.5134, 0.1501, 0.1484], ["Mo", 0.0141, 0.8169, 0.0745], ["Se", 0.6794, 0.482, 0.9989], ["Se", 0.6789, 0.4816, 0.1475], ["Mo", 0.0144, 0.3165, 0.0717], ["Se", 0.6797, 0.9797, 0.0013], ["Se", 0.679, 0.982, 0.1474], ["O", 0.7989, 0.2713, 0.3414], ["Hf", 0.5521, 0.2009, 0.629], ["Al", 0.9212, 0.3758, 0.3927], ["O", 0.9616, 0.5854, 0.6775], ["O", 0.8415, 0.6297, 0.8831], ["O", 0.9318, 0.8792, 0.6325], ["O", 0.5699, 0.7705, 0.4373], ["O", 0.9634, 0.3534, 0.6807], ["O", 0.3786, 0.121, 0.4057], ["O", 0.1704, 0.8805, 0.6781], ["Hf", 0.3488, 0.2734, 0.5473], ["O", 0.4333, 0.0047, 0.8159], ["Hf", 0.7911, 0.2189, 0.5281], ["O", 0.329, 0.5435, 0.4572], ["O", 0.4708, 0.7207, 0.5439], ["Hf", 0.1123, 0.349, 0.6344], ["Hf", 0.3923, 0.3162, 0.3955], ["O", 0.7626, 0.5219, 0.3956], ["O", 0.4149, 0.9986, 0.6444], ["Hf", 0.3524, 0.993, 0.7353], ["Hf", 0.8398, 0.7504, 0.8171], ["Hf", 0.7999, 0.0834, 0.6836], ["O", 0.0069, 0.5495, 0.3724], ["O", 0.7019, 0.0469, 0.4878], ["Hf", 0.7338, 0.0816, 0.3174], ["O", 0.9778, 0.0735, 0.4756], ["O", 0.314, 0.4285, 0.6565], ["Hf", 0.0365, 0.5966, 0.2874], ["O", 0.9899, 0.464, 0.838], ["Hf", 0.7706, 0.9299, 0.4569], ["Hf", 0.6488, 0.5347, 0.7067], ["Al", 0.3336, 0.6751, 0.7604], ["O", 0.8213, 0.3466, 0.4586], ["O", 0.2268, 0.7281, 0.2747], ["O", 0.3203, 0.8824, 0.5111], ["O", 0.5273, 0.306, 0.3282], ["Hf", 0.1542, 0.399, 0.488], ["Hf", 0.8568, 0.0565, 0.8215], ["O", 0.1315, 0.2694, 0.7184], ["Hf", 0.8152, 0.4711, 0.8407], ["O", 0.4056, 0.6543, 0.3291], ["O", 0.1363, 0.7482, 0.5859], ["Hf", 0.5281, 0.5867, 0.4837], ["Hf", 0.9144, 0.7192, 0.3933], ["O", 0.426, 0.4758, 0.5561], ["Hf", 0.2391, 0.9465, 0.4454], ["O", 0.4556, 0.7103, 0.7003], ["Hf", 0.4244, 0.6134, 0.621], ["Hf", 0.3586, 0.7354, 0.475], ["O", 0.0453, 0.429, 0.2682], ["O", 0.7946, 0.7968, 0.3956], ["O", 0.865, 0.1442, 0.2512], ["O", 0.7195, 0.0836, 0.874], ["O", 0.2482, 0.271, 0.4613], ["O", 0.6797, 0.3064, 0.553], ["O", 0.6911, 0.7151, 0.7557], ["O", 0.1586, 0.5908, 0.4933], ["Al", 0.5845, 0.7866, 0.7586], ["Al", 0.0564, 0.6542, 0.5212], ["O", 0.0951, 0.9645, 0.3913], ["O", 0.6334, 0.6441, 0.6353], ["Hf", 0.0154, 0.0389, 0.5631], ["Al", 0.438, 0.1224, 0.3285], ["O", 0.4538, 0.7029, 0.8136], ["Hf", 0.5949, 0.6985, 0.3446], ["O", 0.7856, 0.5548, 0.7702], ["Hf", 0.0559, 0.9718, 0.705], ["O", 0.2183, 0.5692, 0.6204], ["O", 0.6964, 0.908, 0.648], ["Al", 0.6786, 0.4676, 0.3206], ["Hf", 0.3251, 0.2915, 0.7098], ["Hf", 0.0461, 0.3509, 0.7739], ["O", 0.985, 0.3516, 0.5561], ["O", 0.2857, 0.7929, 0.7414], ["O", 0.6963, 0.4036, 0.6635], ["O", 0.8256, 0.8905, 0.8613], ["O", 0.0065, 0.8453, 0.7735], ["O", 0.1664, 0.0056, 0.5165], ["O", 0.8478, 0.058, 0.3798], ["O", 0.7342, 0.1852, 0.6239], ["O", 0.6599, 0.2956, 0.8474], ["O", 0.5498, 0.1597, 0.7233], ["O", 0.5123, 0.5194, 0.3962], ["Hf", 0.2544, 0.9557, 0.5899], ["Hf", 0.3999, 0.8192, 0.3177], ["O", 0.1735, 0.5434, 0.7423], ["O", 0.7128, 0.6194, 0.5001], ["O", 0.6651, 0.9665, 0.7631], ["O", 0.9163, 0.0227, 0.7376], ["O", 0.2842, 0.0168, 0.2934], ["O", 0.0379, 0.3186, 0.4161], ["Al", 0.7577, 0.8126, 0.6139], ["O", 0.2532, 0.1013, 0.7437], ["O", 0.0225, 0.0319, 0.2992], ["O", 0.8924, 0.5398, 0.5473], ["O", 0.8336, 0.2109, 0.7692], ["O", 0.0076, 0.7667, 0.3118], ["Hf", 0.153, 0.6836, 0.6715], ["O", 0.4389, 0.2962, 0.6397], ["O", 0.8115, 0.4648, 0.2778], ["O", 0.5094, 0.365, 0.4817], ["Hf", 0.7202, 0.4531, 0.4871], ["O", 0.4844, 0.4277, 0.7517], ["O", 0.1787, 0.088, 0.6234], ["O", 0.6636, 0.603, 0.2954], ["O", 0.0463, 0.7527, 0.4604], ["Al", 0.1169, 0.9492, 0.3104], ["O", 0.3313, 0.8321, 0.3996], ["O", 0.4151, 0.1399, 0.5568], ["O", 0.5309, 0.041, 0.3158], ["O", 0.2459, 0.445, 0.834], ["O", 0.9516, 0.1344, 0.6212], ["O", 0.6174, 0.8748, 0.3082], ["O", 0.1633, 0.2755, 0.5587], ["O", 0.8108, 0.8831, 0.5401], ["O", 0.2305, 0.2586, 0.3468], ["Hf", 0.0581, 0.1373, 0.3895], ["Hf", 0.8634, 0.4267, 0.627], ["Hf", 0.623, 0.1293, 0.8035], ["O", 0.0263, 0.2185, 0.8382], ["H", 0.8055, 0.379, 0.2935], ["H", 0.995, 0.0642, 0.2649], ["H", 0.1326, 0.4366, 0.2722], ["H", 0.9265, 0.2416, 0.2532], ["H", 0.0717, 0.5417, 0.8517], ["H", 0.3354, 0.5287, 0.8356], ["H", 0.666, 0.0141, 0.903], ["H", 0.236, 0.386, 0.8671]]}, "structure_after_r2scan": {"lattice_angstrom": [[11.46, 0.0, 0.0], [-5.73, 9.924, 0.0], [0.0, 0.0, 22.15]], "sites_fractional": [["Mo", 0.1929, 0.6236, 0.0724], ["Se", 0.8574, 0.2901, 0.9958], ["Se", 0.8571, 0.2914, 0.1452], ["Mo", 0.3581, 0.9558, 0.0719], ["Se", 0.0261, 0.6242, 0.9974], ["Se", 0.0238, 0.6225, 0.1471], ["Mo", 0.1916, 0.123, 0.0708], ["Se", 0.8593, 0.7916, 0.9975], ["Se", 0.8572, 0.7892, 0.1479], ["Mo", 0.3593, 0.4559, 0.0705], ["Se", 0.0237, 0.1223, 0.9962], ["Se", 0.0273, 0.125, 0.146], ["Mo", 0.5235, 0.7874, 0.0716], ["Se", 0.1916, 0.4573, 0.9963], ["Se", 0.1939, 0.4555, 0.1457], ["Mo", 0.5237, 0.2883, 0.0709], ["Se", 0.1909, 0.9551, 0.9965], ["Se", 0.1912, 0.9573, 0.1468], ["Mo", 0.6916, 0.6236, 0.0715], ["Se", 0.3579, 0.2886, 0.9954], ["Se", 0.358, 0.2893, 0.1461], ["Mo", 0.8594, 0.9565, 0.0727], ["Se", 0.5258, 0.6231, 0.9956], ["Se", 0.5243, 0.6214, 0.1468], ["Mo", 0.6909, 0.1234, 0.0714], ["Se", 0.3578, 0.7891, 0.9966], ["Se", 0.3606, 0.7906, 0.147], ["Mo", 0.8569, 0.4565, 0.0712], ["Se", 0.5239, 0.1213, 0.996], ["Se", 0.5247, 0.1233, 0.1469], ["Mo", 0.0243, 0.7903, 0.0723], ["Se", 0.6901, 0.4557, 0.9963], ["Se", 0.6889, 0.4553, 0.1458], ["Mo", 0.0244, 0.2902, 0.0711], ["Se", 0.6913, 0.9538, 0.9988], ["Se", 0.6901, 0.9554, 0.1465], ["O", 0.8001, 0.2795, 0.3406], ["Hf", 0.5481, 0.2079, 0.6288], ["Al", 0.9192, 0.3845, 0.3929], ["O", 0.9589, 0.5903, 0.677], ["O", 0.8373, 0.6342, 0.8827], ["O", 0.9289, 0.8874, 0.634], ["O", 0.5681, 0.7791, 0.4387], ["O", 0.9581, 0.3572, 0.6819], ["O", 0.3765, 0.1313, 0.4072], ["O", 0.1657, 0.8879, 0.679], ["Hf", 0.3451, 0.2807, 0.5465], ["O", 0.4285, 0.0128, 0.8167], ["Hf", 0.7866, 0.2257, 0.5278], ["O", 0.3257, 0.5519, 0.4585], ["O", 0.4657, 0.7292, 0.5444], ["Hf", 0.109, 0.3562, 0.6356], ["Hf", 0.3896, 0.326, 0.3952], ["O", 0.7593, 0.5301, 0.3959], ["O", 0.4098, 0.0059, 0.6446], ["Hf", 0.3485, 0.0003, 0.736], ["Hf", 0.8363, 0.7571, 0.8176], ["Hf", 0.7968, 0.0921, 0.6843], ["O", 0.0041, 0.5577, 0.3721], ["O", 0.6985, 0.0537, 0.488], ["Hf", 0.733, 0.0895, 0.3183], ["O", 0.975, 0.0814, 0.4766], ["O", 0.3106, 0.437, 0.658], ["Hf", 0.0362, 0.6047, 0.2868], ["O", 0.9902, 0.4742, 0.8376], ["Hf", 0.7692, 0.9377, 0.4578], ["Hf", 0.648, 0.5429, 0.7065], ["Al", 0.3304, 0.6815, 0.7603], ["O", 0.8174, 0.3536, 0.4584], ["O", 0.2254, 0.7391, 0.2748], ["O", 0.3152, 0.889, 0.5126], ["O", 0.5256, 0.3153, 0.3292], ["Hf", 0.1507, 0.4094, 0.4895], ["Hf", 0.8517, 0.0623, 0.823], ["O", 0.1266, 0.2737, 0.7187], ["Hf", 0.814, 0.4786, 0.8397], ["O", 0.4016, 0.6667, 0.3345], ["O", 0.1305, 0.755, 0.5866], ["Hf", 0.5248, 0.5949, 0.4846], ["Hf", 0.9122, 0.7273, 0.3932], ["O", 0.4218, 0.4836, 0.5571], ["Hf", 0.2378, 0.9553, 0.4461], ["O", 0.453, 0.7183, 0.7002], ["Hf", 0.4203, 0.6208, 0.621], ["Hf", 0.3547, 0.7434, 0.475], ["O", 0.0466, 0.4386, 0.2673], ["O", 0.7912, 0.8038, 0.3962], ["O", 0.8651, 0.1423, 0.2522], ["O", 0.7105, 0.0849, 0.8754], ["O", 0.2444, 0.2778, 0.4611], ["O", 0.6747, 0.3128, 0.5525], ["O", 0.6887, 0.7226, 0.7558], ["O", 0.1539, 0.5989, 0.4935], ["Al", 0.5815, 0.7937, 0.7585], ["Al", 0.052, 0.6624, 0.5214], ["O", 0.0933, 0.9735, 0.3928], ["O", 0.6303, 0.652, 0.6354], ["Hf", 0.0115, 0.0463, 0.564], ["Al", 0.4369, 0.1319, 0.3303], ["O", 0.4507, 0.7088, 0.8133], ["Hf", 0.5928, 0.7086, 0.3457], ["O", 0.7854, 0.5631, 0.7693], ["Hf", 0.0529, 0.9823, 0.7066], ["O", 0.2137, 0.5755, 0.6197], ["O", 0.6943, 0.9166, 0.6489], ["Al", 0.6766, 0.4766, 0.3209], ["Hf", 0.3232, 0.2999, 0.7097], ["Hf", 0.0423, 0.3572, 0.7744], ["O", 0.9796, 0.3586, 0.5571], ["O", 0.2837, 0.8003, 0.741], ["O", 0.6923, 0.4097, 0.6632], ["O", 0.8226, 0.8965, 0.8621], ["O", 0.0035, 0.8544, 0.7745], ["O", 0.1624, 0.014, 0.5178], ["O", 0.8459, 0.0656, 0.3809], ["O", 0.7308, 0.1931, 0.6236], ["O", 0.658, 0.3042, 0.847], ["O", 0.5477, 0.1641, 0.7233], ["O", 0.5086, 0.5287, 0.3972], ["Hf", 0.2488, 0.9628, 0.5909], ["Hf", 0.3978, 0.8306, 0.3184], ["O", 0.1707, 0.5495, 0.7413], ["O", 0.7096, 0.6269, 0.5005], ["O", 0.6616, 0.9734, 0.764], ["O", 0.9121, 0.0313, 0.7388], ["O", 0.2824, 0.0254, 0.2961], ["O", 0.0357, 0.3278, 0.4174], ["Al", 0.7552, 0.821, 0.6149], ["O", 0.2508, 0.1099, 0.7439], ["O", 0.0213, 0.0412, 0.3013], ["O", 0.8884, 0.5467, 0.5473], ["O", 0.8294, 0.2181, 0.7705], ["O", 0.0061, 0.7752, 0.3123], ["Hf", 0.1499, 0.6914, 0.6716], ["O", 0.4351, 0.3037, 0.6393], ["O", 0.8105, 0.4767, 0.2775], ["O", 0.5058, 0.3739, 0.4823], ["Hf", 0.7163, 0.4602, 0.4872], ["O", 0.4849, 0.4335, 0.7512], ["O", 0.1749, 0.0967, 0.6249], ["O", 0.6587, 0.6107, 0.2964], ["O", 0.0428, 0.761, 0.4607], ["Al", 0.1142, 0.9575, 0.3115], ["O", 0.3282, 0.8439, 0.4008], ["O", 0.4105, 0.1466, 0.5568], ["O", 0.5305, 0.0511, 0.3181], ["O", 0.2476, 0.4423, 0.8296], ["O", 0.9482, 0.1423, 0.6219], ["O", 0.6146, 0.8828, 0.3083], ["O", 0.1605, 0.2846, 0.5594], ["O", 0.8079, 0.8911, 0.5412], ["O", 0.2282, 0.27, 0.3469], ["Hf", 0.0577, 0.1474, 0.3908], ["Hf", 0.8598, 0.4322, 0.6267], ["Hf", 0.6182, 0.1361, 0.8047], ["O", 0.0208, 0.2253, 0.8394], ["H", 0.8046, 0.3904, 0.2909], ["H", 0.9811, 0.0669, 0.2692], ["H", 0.1334, 0.4442, 0.2697], ["H", 0.9266, 0.2398, 0.2515], ["H", 0.0704, 0.5505, 0.8537], ["H", 0.3344, 0.5275, 0.8347], ["H", 0.6571, 0.0105, 0.9024], ["H", 0.2296, 0.3819, 0.8634]]}, "definitions": "The barrier for holes is the channel's valence edge less the insulator's, and that for electrons is the insulator's conduction edge less the channel's. By our own rule, the glass's valence edge passes over one filled level for every 20 anions, which in oxides usually puts it 0.2 to 0.7 eV under the highest, and with nitrogen can put it further. Its conduction edge passes over up to as many empty levels that are spread over fewer than ten atoms.", "run_times": ["r²SCAN and HSE06 on the channel in our DFT code, 2 runs (3 to 12 atoms): 10 to 58 s each on 16 vCPUs (AMD EPYC).", "melt, quench and vibrations of the glass with PET-MAD, 6 runs (116 atoms): 1,861 to 2,797 s each on 4 vCPUs (AMD EPYC).", "r²SCAN relaxation of the glass in our DFT code, 6 runs (116 atoms): 190 to 754 s each on 16 vCPUs (AMD EPYC, Intel Xeon).", "levels of the glass in our DFT code, once with HSE06 and twice with dielectric-dependent PBE0, 6 runs (116 atoms): 586 to 992 s each on 16 vCPUs (AMD EPYC, Intel Xeon).", "melt and quench of the film with PET-MAD, 16 runs (128 atoms): 2,129 to 2,770 s each on 4 vCPUs (AMD EPYC).", "relaxation of the sheet on the film with PET-MAD and D3, 16 runs (164 atoms): 419 to 1,686 s each on 4 vCPUs (AMD EPYC).", "r²SCAN+rVV10 relaxation of the stack in our DFT code, 16 runs (164 atoms): 115 to 272 s each on 16 vCPUs (AMD EPYC)."]}